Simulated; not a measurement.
{"molecule": "Au(OH)", "what": "The cross section and rate for the ionisation of hydroxogold by electrons, with its polarisability, in the gas", "formula": "HAuO", "ligands": {"OH": "hydroxo"}, "about": "Each species is calculated as one molecule in vacuum, in its lowest form found. Molecules are chosen to fill series, and some have never been made.", "series": ["The ions of M(OH), in the gas", "The ions of AuX, in the gas"], "method": {"structure": "The lowest form found of the neutral, a singlet, from starts that the learned potential OrbMol-v2 proposed. It was relaxed in ωB97X-D3(BJ), in PySCF.", "cross_section": "The binary-encounter-Bethe (BEB) model of Kim and Rudd (Phys. Rev. A 50, 3954), a formula with no fitted constant, on the binding and kinetic energies of Hartree–Fock orbitals from PySCF 2.15.1. Those are in def2-TZVP. The level with the largest share (98%) of the orbital that ωB97X-D3(BJ)'s ion lacks is moved to ωB97M-V's vertical ionisation energy, as is any that lies above that, and the others keep Hartree–Fock's energies, which are often too deep. The rates depend strongly on those levels, so they're rougher than the peak. It's the total over all the ions that a collision gives, but leaves out excitation followed by autoionisation. Orbitals of like energies are listed together. Atoms beyond Ne have that basis uncontracted, and SBKJC core potentials, after Huo and Kim (Chem. Phys. Lett. 319, 576). Ionisation from those cores is left out.", "on_G₀W₀'s_levels": "The same sum, on ωB97X-D3(BJ)'s orbitals in that basis, with their binding energies from PySCF's G₀W₀ (density-fitted, by analytic continuation), and with no level moved. Each estimates a band of the photoelectron spectrum, without spin–orbit coupling, though beyond about 20 eV a real band often breaks up into satellites. Levels that DFT puts deeper than 40 eV only keep DFT's energies, and are marked so. A level's make-up is Löwdin's, in the free atoms' orbitals.", "dipole_and_polarisability": "ωB97M-V without its VV10 term, in PySCF, with all electrons in x2c-TZVPPall and diffuse functions. The polarisability is the electronic part alone, from the dipole in small static fields."}, "checks_against_measurements": ["On 1 measured peak cross section of a transition metal's compound, BEB on Hartree–Fock's levels is off by 0.30 Å² (2.0%), but that is too few to judge. BEB on G₀W₀'s levels is off by 9.7%.", "The rates, and the cross sections away from the peak, aren't checked.", "On 23 measured first photoelectron bands of transition metals' compounds (mostly closed shells), G₀W₀ is off by a mean of 0.25 eV (2.6%) and at most 0.7 eV, which passes the limit of 5% that was set beforehand. Their deeper levels aren't checked.", "On 16 measured polarisabilities (of hydrides, halides, three metallocenes and OsO4), ωB97M-V is off by a mean of 0.31 Å³ (3.6%), which passes the limit of 6% that was set beforehand, as do its trends. It had no case like this one, so this counts as unchecked."], "vertical_ionisation_energy_eV": {"ωB97M-V": 9.8, "PBE0-D3(BJ)": 9.82, "r²SCAN-D4": 9.87, "B2GP-PLYP-D3(BJ)": 10.09, "CCSD(T)": 10.02}, "Hartree–Fock_orbitals_[binding_eV,kinetic_eV,electrons]": [[10.2, 50.8, 2], [11.1, 67.8, 2, "moved to the ionisation energy"], [12.6, 69.9, 2], [13.0, 69.0, 4], [14.4, 62.6, 4], [16.8, 52.8, 2], [33.8, 73.0, 2], [75.6, 67.9, 6], [128.2, 52.2, 2], [558.1, 794.6, 2]], "BEB_cross_section_Å²": {"10 eV": 0.0158, "12 eV": 0.353, "15 eV": 1.21, "20 eV": 2.99, "30 eV": 5.41, "50 eV": 7.45, "70 eV": 8.02, "100 eV": 8.02, "200 eV": 6.74, "500 eV": 4.17, "1000 eV": 2.59}, "its_peak": {"eV": 84, "Å²": 8.09}, "BEB_rate_coefficient_for_Maxwellian_electrons_m³_per_s": {"kT = 2 eV": {"value": 2e-16, "with_the_methods'_highest_and_lowest_ionisation_energies": [1.8e-16, 2e-16]}, "kT = 3 eV": {"value": 1.6e-15, "with_the_methods'_highest_and_lowest_ionisation_energies": [1.6e-15, 1.6e-15]}, "kT = 5 eV": {"value": 1.1e-14, "with_the_methods'_highest_and_lowest_ionisation_energies": [1e-14, 1.1e-14]}, "kT = 10 eV": {"value": 5.5e-14, "with_the_methods'_highest_and_lowest_ionisation_energies": [5.4e-14, 5.5e-14]}}, "on_G₀W₀'s_levels": {"G₀W₀_levels_[binding_eV,kinetic_eV,electrons,make-up]": [[9.8, 68.3, 2, "69% O 2p, 30% Au 5d"], [10.1, 48.9, 2, "35% Au 5d, 32% Au 6s"], [11.4, 69.9, 2, "78% Au 5d"], [11.6, 68.0, 4, "100% Au 5d"], [12.8, 61.5, 2, "70% Au 5d, 30% O 2p"], [13.1, 63.0, 2, "52% Au 5d, 43% O 2p"], [15.7, 54.3, 2, "62% O 2p"], [29.4, 73.8, 2, "76% O 2s"], [67.4, 68.6, 6, "100% Au 5p", "DFT's"], [116.0, 53.7, 2, "100% Au 5s", "DFT's"], [522.4, 794.0, 2, "100% O 1s", "DFT's"]], "BEB_cross_section_Å²": {"10 eV": 0.0119, "12 eV": 0.453, "15 eV": 1.72, "20 eV": 3.76, "30 eV": 6.37, "50 eV": 8.52, "70 eV": 9.06, "100 eV": 9.01, "200 eV": 7.49, "500 eV": 4.59, "1000 eV": 2.84}, "its_peak": {"eV": 81, "Å²": 9.12}, "BEB_rate_coefficient_for_Maxwellian_electrons_m³_per_s": {"kT = 2 eV": 2.7e-16, "kT = 3 eV": 2.2e-15, "kT = 5 eV": 1.3e-14, "kT = 10 eV": 6.6e-14}, "agreement": "Its first level, at 9.85 eV, is within 1% of ωB97M-V's vertical ionisation energy without its spin–orbit shift. Its peak is 13% above that on Hartree–Fock's levels, and its rate at kT = 3 eV is 32% above theirs."}, "in_ωB97M-V": {"dipole_moment_D": 3.27, "mean_polarisability_Å³": 5.54}, "atoms_in_ωB97X-D3(BJ)_Å": "Au 0.000 0.000 0.000; O 0.653 -0.236 1.834; H 1.260 -0.984 1.806", "run_times": ["ωB97X-D3(BJ) relaxations of a neutral species, with its vibrations, and its single points in four functionals and with spin–orbit coupling, and its ions at that structure, its Hartree–Fock orbitals and its dipole in small fields, in PySCF (3 atoms): 232 s on 4 vCPUs (AMD EPYC).", "ωB97X-D3(BJ) single points of a neutral and its cation, with the neutral's Hartree–Fock orbitals and G0W0 levels, in PySCF (3 atoms): 18 s on 4 vCPUs (Intel Xeon)."]}